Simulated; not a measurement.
{"formula": "SiC", "space_group": "P6_3mc", "property": "refractive index and optical absorption", "method": {"name": "r²SCAN by independent particles, moved to HSE06's gap, without excitons, local fields, phonons or spin–orbit coupling", "program": "dft", "known_error": "In our tests on 54 crystals with direct gaps over 1.2 eV, it missed the refractive index measured below the gap by 3% on average, while Abbe numbers were about a quarter too high, and absorption near the edge was often only half the measured."}, "notes": ["The onsets share the error of HSE06's gap. In our tests on 150 semiconductors to which it gave 1 to 4 eV, HSE06 missed the measured gap by 0.3 eV on average, and was up to about 1 eV too narrow in ionic ones.", "The remaining notes are on the crystal's structure and ground state.", "The gap in r²SCAN is typically 20 to 30% too narrow, by our tests."], "caution": "The crystal's structure or ground state is in some doubt; see the notes after the results.", "values": {"refractive_index_at_long_wavelengths": 2.5, "electronic_permittivity": 6.23, "refractive_index_at_589_nm": 2.57, "refractive_index_at_589_nm_by_polarisation": {"across c": 2.56, "along c": 2.59}, "birefringence_at_long_wavelengths": 0.027, "birefringence_at_589_nm": 0.033, "abbe_number": 31, "onset_of_direct_absorption_at_1_per_μm_eV": 4.36, "onset_above_band_gap_eV": 1.71, "onset_of_direct_absorption_at_10_per_μm_eV": 5.65, "direct_absorption_at_589_nm_per_μm": 0, "efficiency_of_an_ideal_solar_cell_0.5_μm_thick_by_direct_absorption_percent": 0.0}, "measured": ["The measured birefringence is 0.0377, for yellow light, by interference fringes in a prism, on a nitrogen-doped crystal (Golightly, The Canadian Mineralogist, 1969).", "Measured on SiC (3C, F-43m): electronic permittivity 6.52.", "Measured on SiC (3C, F-43m): electronic permittivity 6.38 (298 K).", "Measured on SiC (phase not stated): electronic permittivity 6.6.", "Measured on SiC (phase not stated): refractive index 2.67 (at 589 nm).", "Measured on SiC (2H, P63mc): refractive index 2.6295 (at 601.5 nm, in the basal plane, prism).", "Measured on SiC (hexagonal, P63mc): refractive index 2.6794 (at 632.8 nm, along c, 298 K).", "Measured on SiC (phase not stated): refractive index 2.7 (below the absorption edge).", "Measured on SiC (6H, P63mc): refractive index 2.7074 (at 467 nm, in the basal plane, prism).", "Measured on SiC (phase not stated): refractive index 2.68.", "Measured on SiC (phase not stated): refractive index 2.68 (at 496 nm, in the basal plane).", "Measured on SiC (α, P63mc): refractive index 2.667 (single crystal, at 671 nm, along c)."], "structure": {"cell": {"a": 3.079, "c": 20.137}, "sites": [["Si", "2a", 0, 0, 0], ["Si", "2b", "1/3", "2/3", 0.1249], ["Si", "2b", "1/3", "2/3", 0.3751], ["Si", "2b", "1/3", "2/3", 0.75], ["C", "2a", 0, 0, 0.0938], ["C", "2b", "1/3", "2/3", 0.2186], ["C", "2b", "1/3", "2/3", 0.4688], ["C", "2b", "1/3", "2/3", 0.844]], "relaxed_in": "r²SCAN", "starting_structure": "a measured one from the Crystallography Open Database"}, "ground_state": {"method": "r²SCAN", "program": "dft", "energy_above_hull_meV_per_atom": 0, "magnetic_order": "none"}, "notes_on_the_results": {"notes": ["Every transition is moved up by 0.58 eV, which makes the least direct gap 3.85 eV, as in HSE06. The band gap in HSE06 is 2.65 eV, and without phonons nothing is absorbed between the two.", "The transition across r²SCAN's least direct gap, at M, is forbidden or nearly so: its Kane energy 2|p|²/m is under 0.01 eV. The first transition at that point whose mean Kane energy is 1 eV or more lies 0.72 eV higher.", "Direct absorption that is under 1 per μm, but can still matter in a thick piece, begins at the least direct gap of 3.85 eV.", "Some polarisation reaches 1 per μm at 4.33 eV, and at 4.52 eV all of them do, a spread of 0.19 eV. By axis, it is first reached at 4.52 eV across c and 4.33 eV along c.", "Up to 11 eV, the mean ε₂, smoothed, has a peak of 18 at 8.1 eV.", "Sunlight (AM1.5G) offers 4.5 mA/cm² above the band gap of 2.65 eV, of which a film 500 nm thick on a mirror, with no reflection at its front, absorbs 0.0 by direct transitions. With only the radiative loss of a perfect absorber with that gap, a film's efficiency would be 0.0%. With so indirect a gap a real film also absorbs with a phonon's help, as silicon does, and could be far more efficient.", "The remaining notes are on the crystal's structure and ground state.", "One structure of this formula that might lie lower, SiC (a second form in space group R3m, with 98 atoms in its primitive cell), went uncalculated, so the energy above the hull may be too low."]}, "run_times": {"this_property": ["HSE06 single point (16 atoms, 128 k-points): 26 s on 16 vCPUs (AMD EPYC).", "r²SCAN single point with independent-particle optics, 2 runs (16 atoms, 162 k-points): 12 s (1 k-point for the optics, 24 empty bands) and 2.7 min (41 empty bands) on 4 vCPUs (AMD EPYC).", "Together these used 18 vCPU-minutes."]}}